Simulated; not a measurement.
{"formula": "In4Sb3As", "space_group": "P-43m", "property": "phonon spectrum", "method": {"name": "harmonic phonons by finite displacements in r²SCAN+rVV10", "program": "The DFT code for the forces and phonopy 4.13 for the interpolation, with our own scripts for the force constants and sums", "known_error": "In our tests on crystals that r²SCAN makes metals without moments, the entropy at 298 K was typically 2% from the measured one and at worst 13% too low (13 crystals), the highest optical frequency at Γ, without any longitudinal shift, typically 4% and at worst 14% (14), and the zone's boundary wasn't tested."}, "notes": ["The force constants are from frozen waves at 4 distinct wavevectors, on a superlattice that is at least 12 Å across.", "The electrons are smeared by 0.15 eV, which weakens any anomaly that comes from the Fermi surface.", "The sums over the modes are given whether or not the crystal survives to each temperature, and leave out anharmonicity, thermal expansion and the electrons' part.", "The k-points can move a metal's low modes far: in our tests a denser mesh raised one by half in one metal, and made a large imaginary one real in another.", "An instability that the Fermi surface causes between the calculated wavevectors could be missed, as could a weak one to a uniform strain.", "The Debye temperature is that of a Debye spectrum with the same mean frequency, and can lie far from the usual one, which rests on the sound waves.", "The dispersion's lines are in the reciprocal axes of the conventional cell, and run from Γ up to the wave that doubles the primitive cell. A point with * is interpolated, which is least sure for the lowest branches, and can make a real mode imaginary.", "The values leave out spin–orbit coupling."], "caution": "Some of these results are doubtful; see the notes after them.", "values": {"has_imaginary_modes": false, "highest_frequency_cm-1": 206, "optical_frequencies_at_gamma_cm-1": [41, 41, 41, 41, 41, 41, 153, 154, 154, 154, 157, 157, 177, 177, 177, 178, 178, 178, 197, 197, 197], "frequencies_at_zone_boundary_cm-1": {"R": [33, 33, 34, 34, 34, 35, 35, 35, 127, 137, 137, 137, 163, 168, 168, 168, 177, 177, 177, 179, 179, 197, 197, 197], "X": [38, 38, 42, 42, 55, 55, 63, 63, 86, 92, 137, 138, 142, 142, 175, 175, 177, 179, 179, 179, 186, 199, 199, 206], "M": [39, 42, 43, 43, 58, 59, 61, 61, 102, 110, 110, 112, 163, 164, 165, 165, 175, 176, 181, 181, 185, 200, 200, 203]}, "dispersion_cm-1": {"(ζ, 0, 0)": {"ζ = 0": [0, 0, 0, 41, 41, 41, 41, 41, 41, 153, 154, 154, 154, 157, 157, 177, 177, 177, 178, 178, 178, 197, 197, 197], "ζ = 1/8*": [13, 13, 24, 41, 41, 43, 43, 44, 44, 140, 152, 152, 152, 155, 168, 177, 177, 177, 178, 178, 179, 197, 197, 198], "ζ = 1/4*": [25, 25, 43, 43, 46, 48, 48, 52, 53, 124, 146, 148, 148, 148, 176, 176, 176, 177, 179, 179, 181, 198, 198, 201], "ζ = 3/8*": [34, 34, 43, 43, 53, 53, 59, 60, 69, 107, 140, 141, 144, 144, 175, 175, 177, 179, 179, 179, 185, 199, 199, 204], "ζ = 1/2": [38, 38, 42, 42, 55, 55, 63, 63, 86, 92, 137, 138, 142, 142, 175, 175, 177, 179, 179, 179, 186, 199, 199, 206]}, "(ζ, ζ, 0)": {"ζ = 0": [0, 0, 0, 41, 41, 41, 41, 41, 41, 153, 154, 154, 154, 157, 157, 177, 177, 177, 178, 178, 178, 197, 197, 197], "ζ = 1/8*": [18, 19, 33, 42, 43, 43, 45, 45, 49, 138, 139, 150, 152, 164, 166, 176, 177, 177, 178, 179, 179, 197, 198, 199], "ζ = 1/4*": [30, 37, 45, 47, 48, 53, 53, 59, 64, 120, 122, 139, 149, 166, 167, 176, 177, 177, 180, 181, 181, 199, 200, 201], "ζ = 3/8*": [37, 44, 46, 46, 52, 57, 59, 63, 87, 110, 112, 126, 154, 164, 166, 173, 175, 176, 181, 181, 184, 200, 201, 202], "ζ = 1/2": [39, 42, 43, 43, 58, 59, 61, 61, 102, 110, 110, 112, 163, 164, 165, 165, 175, 176, 181, 181, 185, 200, 200, 203]}, "(ζ, ζ, ζ)": {"ζ = 0": [0, 0, 0, 41, 41, 41, 41, 41, 41, 153, 154, 154, 154, 157, 157, 177, 177, 177, 178, 178, 178, 197, 197, 197], "ζ = 1/8*": [21, 21, 41, 43, 43, 43, 49, 49, 50, 136, 138, 138, 161, 164, 164, 176, 177, 177, 179, 179, 179, 198, 198, 199], "ζ = 1/4*": [33, 33, 43, 43, 43, 57, 57, 58, 82, 120, 124, 124, 161, 164, 164, 175, 177, 177, 179, 181, 181, 199, 199, 202], "ζ = 3/8*": [34, 34, 38, 38, 38, 45, 45, 47, 115, 126, 130, 130, 162, 165, 165, 174, 176, 178, 178, 180, 180, 198, 198, 199], "ζ = 1/2": [33, 33, 34, 34, 34, 35, 35, 35, 127, 137, 137, 137, 163, 168, 168, 168, 177, 177, 177, 179, 179, 197, 197, 197]}}, "density_of_states": {"bin_width_cm-1": 20, "percent_of_modes": [0, 8, 24, 4, 2, 5, 8, 6, 24, 15, 5]}, "mean_frequency_cm-1": 124, "mean_frequency_by_element_cm-1": {"In": 115, "Sb": 124, "As": 161}, "debye_temperature_of_the_mean_frequency_K": 238, "widest_gap_cm-1": 11, "branch_groups": [{"branches": 21, "range_cm-1": [0, 186], "kinetic_energy_percent": {"In": 53, "Sb": 42}}, {"branches": 3, "range_cm-1": [197, 206], "kinetic_energy_percent": {"As": 65, "In": 30}}], "zero_point_energy_meV_per_atom": 23.1, "vibrational_free_energy_meV_per_atom": {"50 K": 22, "100 K": 15, "200 K": -13, "298 K": -51, "600 K": -214, "1000 K": -490}, "vibrational_entropy_J_per_K_mol_atoms": {"50 K": 8.0, "100 K": 18.4, "200 K": 33.1, "298 K": 42.5, "600 K": 59.6, "1000 K": 72.3}, "isochoric_heat_capacity_J_per_K_mol_atoms": {"50 K": 11.0, "100 K": 18.7, "200 K": 23.0, "298 K": 24.0, "600 K": 24.7, "1000 K": 24.9}, "isochoric_specific_heat_at_298_K_J_per_g_K": 0.214, "mean_on_site_force_constant_N_per_m": {"In": 114, "Sb": 135, "As": 131}, "rms_displacement_along_one_axis_at_298_K_Å": {"In": 0.123, "Sb": 0.113, "As": 0.111}, "rms_displacement_along_one_axis_at_0_K_Å": {"In": 0.043, "Sb": 0.041, "As": 0.044}}, "structure": {"cell": {"a": 6.413}, "sites": [["In", "4e", 0.2413, 0.2413, 0.2413], ["Sb", "3c", 0, 0.5, 0.5], ["As", "1a", 0, 0, 0]], "relaxed_in": "r²SCAN+rVV10", "starting_structure": "an ordered model of a disordered alloy, made by putting other elements into a structure from the Materials Project or the Crystallography Open Database and relaxing it with the learned potential PET-OMat"}, "ground_state": {"method": "r²SCAN+rVV10", "program": "dft", "energy_above_hull_meV_per_atom": 15, "magnetic_order": "none"}, "notes_on_the_results": {"notes": ["The zone's boundary is listed only where a wave doubles the cell. The softest mode there has 50% of its kinetic energy on Sb and 50% on In. Sb moves furthest.", "It's calculated as a metal, without LO–TO splitting, so if the real crystal has a gap, the top of each band of modes may be too low.", "The remaining notes are on the crystal's structure and ground state.", "The ground state's bands, in r²SCAN+rVV10, touch or overlap only slightly, and that functional can close a real gap."]}, "run_times": {"this_property": ["r²SCAN+rVV10 single point (8 atoms, 432 k-points): 25 s on 4 vCPUs (AMD EPYC).", "r²SCAN+rVV10 single point, 14 runs: from 25 s (8 atoms, 432 k-points) to 1.8 min (16 atoms, 216 k-points) on 16 vCPUs, summing to 12 min.", "phonopy, phonon spectrum and thermal properties from given force constants (8 atoms): 2 s on 4 vCPUs (AMD EPYC).", "phonopy, phonon density of states from given force constants (8 atoms): 1 s on 4 vCPUs (Intel Xeon).", "phonopy, phonon dispersion from given force constants (8 atoms): 1 s on 4 vCPUs (Intel Xeon).", "Together these used 3.3 vCPU-hours."]}}